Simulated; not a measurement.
{"series": "Mo on Si's site in 3C-SiC, at each charge, as a scatterer of heat", "what_changes": "the charge", "about": "These values are gathered from the members' own records, and the series may have further members that aren't given here. A pair of members is compared in the methods that have both. The methods disagree on it if two put it in opposite orders, each by more than any stated margin, and it's otherwise too close to tell if one is within that margin. Signs are counted likewise. A percentage is null where the mean size is within the margin. Agreement between methods doesn't show that they're right.", "quantities": [{"quantity": "the thermal resistivity that 1e20 defects per cm³ add at 300 K, in m K/kW", "methods_and_checks": ["Each value is from VASP's force constants in that method, our T-matrix for one defect, and phono3py's Boltzmann equation, with our own sum over the three lowest branches. HSE06 and PBEsol take part of their force constants from r²SCAN, so the three aren't independent. Scattering by free carriers is left out, and for dopants that give them the measured added resistivity is typically four times r²SCAN's. For other impurities r²SCAN's is typically off by a factor of 1.6, either way. Both missed our pass mark of 1.5. Defects nearly always lower the conductivity, so the tally of signs says little here."], "members": [{"member": "a charge of +2", "r²SCAN": 3.47, "HSE06": 3.43, "PBEsol": 3.85}, {"member": "a charge of 0", "r²SCAN": 2.99, "HSE06": 2.97, "PBEsol": 3.31}], "agreement": {"all methods": {"on_each_member's_sign": {"agree": 2, "disagree": 0}, "on_each_pair's_order": {"agree": 1, "disagree": 0}}, "HSE06 against r²SCAN": {"on_each_member's_sign": {"agree": 2, "disagree": 0}, "on_each_pair's_order": {"agree": 1, "disagree": 0}, "mean_difference": -0.03, "mean_absolute_difference_as_percent_of_the_mean_size": 0.9, "mean_absolute_difference_in_changes_between_members_as_percent_of_their_mean_size": 4.2}, "PBEsol against r²SCAN": {"on_each_member's_sign": {"agree": 2, "disagree": 0}, "on_each_pair's_order": {"agree": 1, "disagree": 0}, "mean_difference": 0.35, "mean_absolute_difference_as_percent_of_the_mean_size": 10.8, "mean_absolute_difference_in_changes_between_members_as_percent_of_their_mean_size": 12.5}}}, {"quantity": "the fall in the conductivity, as a mean over directions, at 300 K with 1e20 defects per cm³, in per cent", "methods_and_checks": ["Each value is from VASP's force constants in that method, our T-matrix for one defect, and phono3py's Boltzmann equation, with our own sum over the three lowest branches. HSE06 and PBEsol take part of their force constants from r²SCAN, so the three aren't independent. Scattering by free carriers is left out, and for dopants that give them the measured added resistivity is typically four times r²SCAN's. For other impurities r²SCAN's is typically off by a factor of 1.6, either way. Both missed our pass mark of 1.5. Defects nearly always lower the conductivity, so the tally of signs says little here."], "members": [{"member": "a charge of +2", "r²SCAN": 62.3, "HSE06": 64.0, "PBEsol": 64.0}, {"member": "a charge of 0", "r²SCAN": 58.8, "HSE06": 60.6, "PBEsol": 60.5}], "agreement": {"margin": 1.0, "all methods": {"on_each_member's_sign": {"agree": 2, "disagree": 0}, "on_each_pair's_order": {"agree": 1, "disagree": 0}}, "HSE06 against r²SCAN": {"on_each_member's_sign": {"agree": 2, "disagree": 0}, "on_each_pair's_order": {"agree": 1, "disagree": 0}, "mean_difference": 1.75, "mean_absolute_difference_as_percent_of_the_mean_size": 2.9, "mean_absolute_difference_in_changes_between_members_as_percent_of_their_mean_size": 2.9}, "PBEsol against r²SCAN": {"on_each_member's_sign": {"agree": 2, "disagree": 0}, "on_each_pair's_order": {"agree": 1, "disagree": 0}, "mean_difference": 1.7, "mean_absolute_difference_as_percent_of_the_mean_size": 2.8, "mean_absolute_difference_in_changes_between_members_as_percent_of_their_mean_size": 0.0}}}, {"quantity": "the guest's mean stiffness against being moved alone, as a change in per cent from that of the atom that it replaces", "methods_and_checks": ["Each value is from VASP's force constants in that method, our T-matrix for one defect, and phono3py's Boltzmann equation, with our own sum over the three lowest branches. HSE06 and PBEsol take part of their force constants from r²SCAN, so the three aren't independent. Scattering by free carriers is left out, and for dopants that give them the measured added resistivity is typically four times r²SCAN's. For other impurities r²SCAN's is typically off by a factor of 1.6, either way. Both missed our pass mark of 1.5."], "members": [{"member": "a charge of +2", "r²SCAN": 28.0, "HSE06": 29.0, "PBEsol": 30.0}, {"member": "a charge of 0", "r²SCAN": -18.0, "HSE06": -20.0, "PBEsol": -22.0}], "agreement": {"margin": 2.0, "all methods": {"on_each_member's_sign": {"agree": 2, "disagree": 0}, "on_each_pair's_order": {"agree": 1, "disagree": 0}}, "HSE06 against r²SCAN": {"on_each_member's_sign": {"agree": 2, "disagree": 0}, "on_each_pair's_order": {"agree": 1, "disagree": 0}, "mean_difference": -0.5, "mean_absolute_difference_as_percent_of_the_mean_size": 6.5, "mean_absolute_difference_in_changes_between_members_as_percent_of_their_mean_size": 6.5}, "PBEsol against r²SCAN": {"on_each_member's_sign": {"agree": 2, "disagree": 0}, "on_each_pair's_order": {"agree": 1, "disagree": 0}, "mean_difference": -1.0, "mean_absolute_difference_as_percent_of_the_mean_size": 13.0, "mean_absolute_difference_in_changes_between_members_as_percent_of_their_mean_size": 13.0}}}]}